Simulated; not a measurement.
{"series": "A molecule breaks one of a surface atom's bonds (the etchant: HF; the proton's relay: NH₃; the surface: amorphous SiO₂ with 1.4 free OH per nm²; the site: 1; the atom's end groups at first: F; the kind of bond: one to the solid; the earlier steps' gas: HF)", "what_changes": "the number of earlier steps on that atom", "about": "These values are gathered from the members' own records, and the series may have further members that aren't given here. A pair of members is compared in the methods that have both. The methods disagree on it if two put it in opposite orders, each by more than any stated margin, and it's otherwise too close to tell if one is within that margin. Signs are counted likewise. A percentage is null where the mean size is within the margin. Agreement between methods doesn't show that they're right.", "quantities": [{"quantity": "the adsorption energy, in eV", "methods_and_checks": ["Plane-wave PAW DFT on slabs in VASP 6.6.1, with no zero-point terms. A learned potential proposed the structures, r²SCAN+rVV10 converged them, and any other method is a single point on those. Where 17 saddles from the same search were set against experiments, mostly for small molecules on silicon and metals, r²SCAN+rVV10's energy from the gas was off by 0.38 eV on average (70% of their mean size), and too low in 16. Against seven measured activation energies of eliminations from silanes, halodisilanes and germanes in the gas, r²SCAN+rVV10 with zero-point terms was off by 0.18 eV on average (8%), and missed our mark on the changes between like reactions (0.28 eV off, or about 100% of their mean size). On those molecules ωB97M-V (7%) and CCSD(T) (5%) met our marks. The highest step of one atom's removal didn't predict the measured activation energies of eight whole etches of Si and SiO₂, and missed our mark. Three of those, all by halogens or their atoms, had a stage for which no path to a stable product was found, and the other five were off by 0.8 eV on average (about 80%). These checks, and any counts of repeated searches, are from calculations in our DFT code, another code. The quickest 26 of 28 steps that were searched afresh in both codes had the same sort of outcome, though in one a search found only a part of the path. Their r²SCAN+rVV10 barriers and other energies differed by a mean 0.018 eV (under 2%), and by at most 0.05 eV but for two reaction energies (0.13 and 0.28 eV), whose searches probably found different products. The other 2 weren't compared. RPBE has no dispersion term, so can put a state that dispersion binds, as it does a large adsorbed molecule, far too high. The methods' agreement is therefore also counted without it. A value “on a cluster” is a hybrid's on the slab, corrected to the named method on a cluster that is cut from it, and so isn't independent of that hybrid's."], "agreement": {"margin": 0.03, "all methods but RPBE and ωB97M-V on a cluster and CCSD(T) on a cluster": {"on_each_pair's_order": {"agree": 2, "disagree": 0, "too_close_to_tell": 1}}, "all methods": {"on_each_pair's_order": {"agree": 1, "disagree": 2}}, "HSE06-D3(BJ) against r²SCAN+rVV10": {"on_each_pair's_order": {"agree": 2, "disagree": 0, "too_close_to_tell": 1}, "mean_difference": 0.137, "mean_absolute_difference_as_percent_of_the_mean_size": 9.3}, "rev-vdW-DF2 against r²SCAN+rVV10": {"on_each_pair's_order": {"agree": 3, "disagree": 0}, "mean_difference": 0.09, "mean_absolute_difference_as_percent_of_the_mean_size": 6.1}, "RPBE against r²SCAN+rVV10": {"on_each_pair's_order": {"agree": 1, "disagree": 2}, "mean_difference": 0.777, "mean_absolute_difference_as_percent_of_the_mean_size": 53.0}, "ωB97M-V on a cluster against r²SCAN+rVV10": {"on_each_pair's_order": {"agree": 2, "disagree": 0, "too_close_to_tell": 1}, "mean_difference": 0.213, "mean_absolute_difference_as_percent_of_the_mean_size": 14.5}}}, {"quantity": "the reaction energy, in eV"}]}